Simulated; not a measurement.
{"formula": "Ni3In", "space_group": "Pmmn", "property": "magnetocrystalline anisotropy and orbital moments", "method": {"name": "r²SCAN with spin–orbit coupling, in the projected form, by second variation, summed by tetrahedra, without the spins' canting", "program": "dft", "known_error": "On 20 ferromagnetic metals in our tests, given their measured structures and orders, it had the measured easy direction for 16 and the anisotropy constant within a factor of two for 10, but another order can reverse its sign. r²SCAN has no unique form for spins that can tilt. On 60 random magnets with small cells, in the DFT code but with smearing, older PAW data and coarser k-meshes, the spin–orbit part in its multicollinear form, which we trust less, differed from the projected form's by a median of 21%, and had the other sign for 6."}, "notes": ["The anisotropy is for 0 K, and includes the dipolar energy. We haven't tested the orbital moments against measurements."], "caution": "The crystal's structure or ground state is in some doubt; see the notes after the results.", "structure": {"origin_choice": 2, "cell": {"a": 4.202, "b": 5.271, "c": 4.573}, "sites": [["Ni", "2a", 0.25, 0.25, 0.2055], ["Ni", "4e", 0.25, 0.5068, 0.6566], ["In", "2b", 0.25, 0.75, 0.156]], "relaxed_in": "r²SCAN", "starting_structure": "a calculated one from the Alexandria database"}, "values": {"anisotropy_constant_MJ_per_m3": 0.26, "anisotropy_energy_meV_per_magnetic_atom": 0.028, "easy_axis": "c", "hard_axis": "a", "direction_is_clear_of_the_k_point_error": true, "orbital_moments_μB": {"spins along c": {"Ni1": 0.042, "Ni2": 0.029}, "spins along b": {"Ni1": 0.037, "Ni2": 0.025}}}, "ground_state": {"method": "r²SCAN", "program": "dft", "energy_above_hull_meV_per_atom": 70, "magnetic_order": "antiferromagnetic"}, "notes_on_the_results": {"notes": ["In the calculated order, spins are parallel out to 2.71 Å, and opposed in all of the Ni1–Ni2 pairs at 2.85 Å and in none of the Ni2–Ni2 pairs at 3.66 Å. An element's sites are numbered as they come in the structure. The real crystal's pattern can be another.", "Spin–orbit coupling is added to the collinear state by second variation. In r²SCAN the spin moments within atomic spheres are Ni1 ±0.42, Ni2 ±0.35 μB.", "The easiest direction is c. Spins along b cost 0.0275 meV per magnetic atom more, and along a, the hardest, 0.0355. The barrier between the first two is K = 0.261 MJ/m³, to within about 0.028 from the k-points and how they are summed.", "In meV per magnetic atom, the energy along b less that along c is made of +0.0253 from spin–orbit coupling in second variation with smearing, +0.0042 from removing the smearing and −0.0020 from the dipolar fields between the atoms (without a sample's shape). Half the change in each element's spin–orbit energy is Ni +0.0224, In +0.0031. That splits what two elements cause together equally between them, and would add up to the first part if second order were exact.", "Orbital moments are means over a site's atoms, projected on orthogonalised (Löwdin) atomic orbitals, in second variation, and positive where parallel to the atom's spin.", "The dipolar part is summed over the spin density of the run without spin–orbit coupling. It leaves out each atom's field on itself, taking an atom to be all the points that lie nearest to it. With touching spheres as the atoms, it would be −0.0019 meV per magnetic atom, in place of −0.0020.", "In its projected form, r²SCAN sees the spin density only along the direction that is being tested, so a tilt of the spins away from that direction has no exchange field. Symmetry lets the spins cant when they lie along some of these directions. The projected form leaves out the energy of that canting, which can exceed the whole anisotropy, and reverse its sign.", "The finest k-mesh has 1,728 points. The directions' energies are summed on it by tetrahedra, which have no smearing but converge more slowly with the k-mesh. The density, the spin and orbital moments and the elements' shares have a Gaussian smearing of 0.1 eV. The PAW data and the cutoff, of 528 eV, are the defaults of the DFT code.", "The remaining notes are on the crystal's structure and ground state.", "Another structure of this formula, one from the Materials Project in space group P6_3/mmc, lies 19 meV per atom below the crystal.", "DFT often gives a metal weak moments that the real one lacks, so this one's may not be real."]}, "run_times": {"this_property": ["r²SCAN single point (16 atoms, 216 k-points, spin-polarised): 41 s on 8 vCPUs (Intel Xeon).", "NumPy and SciPy, dipolar sum over the spin density: 6 s on 8 vCPUs (Intel Xeon).", "r²SCAN single point with force-theorem magnetic anisotropy, continued from the converged state (16 atoms, 216 k-points, 1,728-point k-mesh for the non-self-consistent bands, spin-polarised): 10 min on 8 vCPUs (Intel Xeon).", "Together these used 89 vCPU-minutes."]}}